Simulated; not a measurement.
{"fragment": "AlH2F", "formula": "AlH2F", "face": "Al₃Ta(110)", "about": "Part of a network of reactions for the thermal atomic layer deposition of Al3Ta on itself. The slab was cut from the crystal at rev-vdW-DF2's lattice (a = 3.846, c = 8.550 Å), and is 8.1 Å thick, with its lowest 57% of atoms held and Al outermost. In rev-vdW-DF2 it had the lowest surface energy of 23 endings of 9 low-index faces that aren't polar, each in its smallest cell, at chemical potentials midway between those of the film's equilibria with its two neighbouring solids. In rev-vdW-DF2's tests of this slab with Cl, CO and an adatom, a finer k-mesh than the energies' moved an energy of adsorption by up to 0.01 eV (0.7%), a wider cell (where the site was the same) by 0.01 eV (0.6%), and more held layers by 0.04 eV (2.3%), where the percentages are of those energies' mean size.", "method": "Plane-wave PAW DFT. rev-vdW-DF2 made the structures and vibrations, from starts that learned potentials proposed, and r²SCAN+rVV10, optB88-vdW and RPBE are single points on those structures. optB88-vdW is close kin to rev-vdW-DF2, so their agreement shows little, and RPBE has no dispersion, so it binds large fragments too weakly. A star marks what is adsorbed. Each fragment is alone in its cell on a clean face, where a film that grows is crowded and rough. Energies are electronic, with no zero-point energy unless they say so. The slab is Al66Ta18, with its lowest 48 atoms held, in a cell of 1.40 nm² by 25 Å, with a dipole correction. Its k-mesh is 2×2 shifted for structures and 3×3 for energies, which are extrapolated from a Gaussian smearing of 0.2 eV. Each energy had a search for lower electronic states. rev-vdW-DF2's also tested for a magnet, and the other methods have spin only where it found one. Free molecules and solids were relaxed in rev-vdW-DF2 too, in cells and meshes of their own, and each method has one cutoff for them and the slab. Atoms count as bonded within 1.22 times the sum of their covalent radii plus 0.1 Å, and hollows of different stacking aren't told apart. Wavenumbers are with the slab held still, so by the reduced mass the stretch of a bond to one of its atoms is too low, by up to about half where that atom is much the lighter.", "search": "The learned potential PET-MAD relaxed 40 starts, which were made by docking it at random sites. It then tried 16 changes to the lowest. Another learned potential relaxed 96 more starts. DFT relaxed 4 of the proposed structures.", "known_errors": ["Against 9 binding energies of H, O and small molecules on Ru, Rh and Ir, derived from measurements, the mean absolute error was 0.33 eV (29% of the mean size) in rev-vdW-DF2, 0.49 (43%) in r²SCAN+rVV10, 0.33 (29%) in optB88-vdW and 0.29 (25%) in RPBE. In rev-vdW-DF2, all of them were too strong. RPBE's error is mostly that of NH₃ and two alkanes, which it binds too weakly or not at all. In rev-vdW-DF2, 7 differences between them of over 0.2 eV (0.61 on average) were 25% off, and 100% had the right sign. So rev-vdW-DF2 missed our pass mark (0.2 eV and 25%, with differences under 50% off and 85% right in sign). Trends between faces are barely tested. No measured case had a halogen, a precursor or a large ligand, or was on Mo or a compound.", "In all 26 whole reactions that were checked against tabulated enthalpies (of metal halides, carbonyls and RuO₄), all four methods put the way from the gaseous precursor to the film too far uphill, by a mean 1.6 to 1.9 eV a molecule (47% to 57% of the mean size). Their spread doesn't show this error, and how it's shared among the steps is unknown.", "A random 75 early fragments were searched again, about three times as hard and from another seed. In rev-vdW-DF2 that found a state over 0.1 eV lower (3% of a mean formation energy) in 6 of them, by at most 0.8 eV. The larger ones among them had had about 50 to 65 starts on PET-MAD, where later ones have 112."], "first_starts_that_became_something_else_on_PET-MAD": {"AlHF* + H*": 7}, "adsorption_energy_eV": {"reaction": "AlH2F(g) → AlH2F*", "rev-vdW-DF2": -2.03, "r²SCAN+rVV10": -2.33, "optB88-vdW": -2.0, "RPBE": -1.58, "range": "0.75 eV, 38% of their mean size (0.33 eV without RPBE)", "signs": "agree"}, "formation_energy_eV": {"reaction": "Al(solid) + HF(g) + 0.5 H2(g) → AlH2F*", "rev-vdW-DF2": -2.47, "r²SCAN+rVV10": -2.65, "optB88-vdW": -2.67, "RPBE": -1.99, "range": "0.68 eV, 28% of their mean size (0.20 eV without RPBE)", "signs": "agree"}, "desorption": {"about": "Whole, by detailed balance with an ideal gas, assuming that every collision sticks with no barrier, on 15 sites a nm². It may react sooner. The adsorbate's atoms vibrate harmonically on a rigid slab, with imaginary modes and those under 50 cm⁻¹ raised to that, which understates the entropy of what is loosely bound.", "°C": [200, 300, 400], "rev-vdW-DF2_zero_point_change_on_adsorbing_eV": 0.05, "free_energy_of_adsorption_at_10_Pa_eV": {"rev-vdW-DF2": [-0.73, -0.47, -0.21], "r²SCAN+rVV10": [-1.03, -0.77, -0.51], "optB88-vdW": [-0.7, -0.44, -0.18], "RPBE": [-0.28, -0.02, 0.24]}, "log10_rate_constant_per_s": {"rev-vdW-DF2": [-3.7, -0.1, 2.4], "r²SCAN+rVV10": [-6.9, -2.7, 0.2], "optB88-vdW": [-3.3, 0.2, 2.7], "RPBE": [1.1, 3.9, 5.8], "range": [8.0, 6.6, 5.6], "range_without_RPBE": [3.6, 2.9, 2.5]}}, "in_rev-vdW-DF2": {"bonded": "Al to 3 Al and 1 Ta; F to 1 Al; H to 1 Al", "bonds_to_the_slab_Å": {"Al1–Al(s)": [2.69, 2.87, 3.02], "Al1–Ta(s)": [2.78], "F2–Al(s)": [1.9], "H3–Al(s)": [1.76]}, "own_bonds_Å": {"Al1–F2": 1.86, "Al1–H3": 1.8, "Al1–H4": 1.59}, "bader_charge_e": -0.81, "bader_charges_e": {"Al1": 1.72, "F2": -0.97, "H3": -0.85, "H4": -0.71}, "work_function_eV": {"clean": 4.01, "with_it": 4.32}, "d_band_centre_of_the_bonded_atoms_when_clean_eV": 0.47, "largest_move_of_a_slab_atom_Å": 0.14, "wavenumbers_cm-1": "117 151 195 238 292 450 452 532 601 1141 1265 1836", "poses_and_their_eV_above_it_on_the_structures_mesh": [["Al to 3 Al and 1 Ta; F to 1 Al; H to 1 Al", 0.0], ["Al to 2 Al and 1 Ta; F to 1 Al; H to 1 Al", 0.02], ["Al to 2 Al and 1 Ta; H to 1 Al (×2)", 0.05], ["Al to 4 Al and 1 Ta; H to 1 Al (×2)", 0.14]], "structure_Å": "Al1 0.00 0.00 1.49; F2 -1.06 -1.48 1.86; H3 -1.11 1.38 1.78; H4 1.01 0.15 2.71; Ta(s) 0.28 -0.12 -1.27; Al(s) -1.14 2.03 0.14; Al(s) -1.15 -2.24 0.11; Al(s) 1.64 2.03 -0.04"}, "run_times": ["a search for a fragment's poses with the learned potential PET-MAD (88 atoms): 151 s on 16 vCPUs (AMD EPYC).", "relaxations with a learned potential, and not DFT (88 atoms): 14 s on one shared H100.", "rev-vdW-DF2 relaxation of a slab, 5 runs (84 to 88 atoms): 35 to 83 s each on 16 vCPUs (AMD EPYC, Intel Xeon).", "rev-vdW-DF2 single point on a slab, with a search for lower electronic states, 4 runs (84 to 88 atoms): 18 to 265 s each on 16 vCPUs (AMD EPYC, Intel Xeon).", "r²SCAN+rVV10 single point on a slab, with a search for lower electronic states, 2 runs (84 to 88 atoms): 126 to 195 s each on 16 vCPUs (AMD EPYC, Intel Xeon).", "optB88-vdW single point on a slab, with a search for lower electronic states, 2 runs (84 to 88 atoms): 29 to 48 s each on 16 vCPUs (AMD EPYC).", "RPBE single point on a slab, with a search for lower electronic states, 2 runs (84 to 88 atoms): 28 to 127 s each on 16 vCPUs (AMD EPYC, Intel Xeon).", "rev-vdW-DF2 force constants of an adsorbate by finite differences in the DFT code (88 atoms): 681 s on 16 vCPUs (Intel Xeon)."]}